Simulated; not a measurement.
{"formula": "NbCoSi", "space_group": "Pnma", "property": "surface energy and work function", "of": {"face": "(1 0 0)", "terminations": ["Nb, with Nb at 0.24 Å beneath it as cut", "Co, with Si at 0.52 Å beneath it as cut"]}, "method": {"name": "r²SCAN on a slab", "program": "dft", "known_error": "In our r²SCAN tests, work functions were 0.2 eV too low on average and up to 0.7 (37 faces of 16 crystals), and five elements' mean surface energies within 21% of measurement; compounds' are untested."}, "notes": ["The slab has no spin, so any moment that Co would take up at the face is left out.", "The surface stress is rough: in our test on one face of a metal, it went from 0.8 to 1.9 N/m with the mesh and the thickness.", "The cut breaks 23.6 Nb–Co (2.74 to 2.91 Å), 19.6 Nb–Si (2.62 to 2.64 Å), 7.9 Co–Co (2.67 Å), 7.9 Co–Si (2.29 Å) and 7.9 Nb–Nb (3.26 Å) bonds per nm², for the two new faces together.", "The slab's two sides differ, so its energy and stress are their means, and any pair of numbers is in the order of the terminations.", "The slab is bare and stoichiometric. A learned potential (PET-OMat) chose its cut and starting positions, from which r²SCAN relaxed it, with its middle held. A reconstruction may have been missed, and no other thickness was tried."], "structure": {"cell": {"a": 6.214, "b": 3.638, "c": 6.998}, "sites": [["Nb", "4c", 0.0192, 0.25, 0.1805], ["Co", "4c", 0.14, 0.25, 0.5634], ["Si", "4c", 0.276, 0.25, 0.8835]], "relaxed_in": "r²SCAN", "starting_structure": "a calculated one from the Materials Project", "slab": {"atoms": 24, "thickness_A": 12.4, "surface_cell": {"a": 3.64, "b": 7.0, "gamma": 90.0}}}, "values": {"mean_surface_energy_J_per_m2": 3.15, "work_function_eV": [3.76, 4.81], "mean_tensile_surface_stress_averaged_over_directions_N_per_m": 2.8, "outer_atoms_move_out_from_slab_middle_A": [{"Nb": -0.23}, {"Co": -0.35}]}, "ground_state": {"method": "r²SCAN", "program": "dft", "energy_above_hull_meV_per_atom": 0, "magnetic_order": "none"}, "run_times": {"this_property": ["The learned potential PET-OMat, first guess at the structure, which DFT may not use (12 atoms): 13 s on 4 vCPUs (AMD EPYC).", "The learned potential PET-OMat, screening and relaxations of candidate slabs, 3 runs (at most 112 atoms): from 41 s (1 face) to 3.0 min (13 faces) on 16 vCPUs (Intel Xeon), summing to 4.6 min.", "r²SCAN relaxation in a fixed cell, 4 runs (cell with vacuum): from 22 s (24 atoms, 60 k-points, 4 steps) to 79 s (60 atoms, 24 k-points, 5 steps) on 16 vCPUs (AMD EPYC), summing to 2.9 min.", "r²SCAN single point, 7 runs: from 16 s (12 atoms, 1,350 k-points) to 70 s (60 atoms, 48 k-points, cell with vacuum) on 16 vCPUs (AMD EPYC), summing to 3.7 min.", "Together these used 3.0 vCPU-hours.", "These runs were for 4 cuts of its faces together."]}}